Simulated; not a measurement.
{"formula": "LaAg2Zn", "space_group": "Cmcm", "property": "orbital make-up of the electronic states", "method": {"name": "r²SCAN, with Löwdin's projections of the states", "program": "our DFT code", "known_error": "In our tests on 61 crystals, our DFT code and VASP agreed within 0.05 eV on a centre and 1 point on a share nine times in ten, but another choice of orbitals often changes a share by 10 to 60% of itself, and typically moves a centre by 0.1 eV, or by 0.3 for an early metal's d and 0.7 for a metal's p."}, "notes": ["Our DFT code projects the states on free atoms' orbitals, made orthogonal by Löwdin's method, and our own script averages over energy, so counts and shares are approximate.", "A shell's centre is the mean energy of the middle 80% of its filled states, over all its element's atoms, and its marks are the means around their 10% and 90% points. Its count includes its share of the bonds, so a formally empty shell has one too.", "In our tests against measurement (in arXiv:1505.05245 and arXiv:2007.11150), r²SCAN put the d states of Zn and Cd 1.6 to 3.2 eV too high.", "Energies are from the Fermi level, and states are counted down to −12 eV, or −17 for La 5d and Zn 3d. A shell may have gaps between its marks, so its centre is a mean and needn't be a level. Weight in a distant band can pull a mark far out, and the centre too.", "Densities of states are of both spins, and are converged to about 5%, except beside narrow peaks and in dips. Those at the Fermi level are averaged over about 0.1 eV, so beside a steep edge they take in its tail.", "The rest of the states lies in shells that aren't named, such as most elements' outer s, or in no orbital, as between the atoms. Most metals' empty p shells aren't projected on, so their neighbours' counts and shares take in part of that weight.", "The d shell of La is wide enough to take in part of the neighbours' states, so its weight in the filled states and at the Fermi level can be too high.", "The f shell of La is empty in the free atom, so its count is mixed in from other states, and its weight in the filled states and at the Fermi level depends much on the projection."], "structure": {"cell": {"a": 4.008, "b": 19.862, "c": 4.512}, "sites": [["La", "4c", 0, 0.1063, 0.25], ["Ag", "4c", 0, 0.4612, 0.25], ["Ag", "4c", 0, 0.7443, 0.25], ["Zn", "4c", 0, 0.329, 0.25]], "relaxed_in": "r²SCAN", "starting_structure": "a calculated one from the Alexandria database"}, "values": {"filled_shells": {"La 5d": {"electrons_per_atom": 2.4, "centre_eV": -1.99, "lower_mark_eV": -5.6, "upper_mark_eV": -0.2}, "La 4f": {"electrons_per_atom": 0.2, "centre_eV": -1.61, "lower_mark_eV": -5.4, "upper_mark_eV": -0.1}, "Ag 4d": {"electrons_per_atom": 9.8, "centre_eV": -5.1, "lower_mark_eV": -6.1, "upper_mark_eV": -4.3}, "Zn 3d": {"electrons_per_atom": 10.0, "centre_eV": -7.48, "lower_mark_eV": -7.6, "upper_mark_eV": -6.9}}, "states_at_the_fermi_level_per_eV_per_atom": 0.68, "mean_states_per_eV_per_atom_in_ranges_from_the_fermi_level": {"−1.5 to 0 eV": 0.47, "−0.3 to 0 eV": 0.63, "0 to 0.3 eV": 0.77, "0 to 1.5 eV": 0.76}, "shares_at_the_fermi_level_percent": {"La 5d": 51, "La 4f": 6, "Ag 4d": 4, "the rest": 39}, "states_at_the_fermi_level_per_eV_per_atom_of_its_element": {"La 5d": 1.38, "La 4f": 0.15, "Ag 4d": 0.049, "Zn 3d": 0.011}}, "ground_state": {"method": "r²SCAN", "program": "our DFT code", "energy_above_hull_meV_per_atom": 40, "magnetic_order": "none"}, "notes_on_the_results": {"notes": ["Within 1.5 eV of the Fermi level the density of states, per eV and atom and averaged over about 0.1 eV, is highest (0.89) at +0.65 eV. Within 1.5 eV of the Fermi level it is lowest (0.38) at −1.10 eV."]}, "run_times": {"this_property": ["Our DFT code, r²SCAN single point with density of states (8 atoms, 648 k-points, 4,335-point k-mesh for the density of states): 47 s on 16 vCPUs (AMD EPYC)."]}}